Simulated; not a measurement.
{"formula": "TlCuPO4", "space_group": "C2/c", "property": "band gap", "method": {"name": "HSE06, without phonons or spin–orbit coupling, but for the values that name the coupling", "program": "dft", "known_error": "In our tests on nine magnetic oxides of copper, HSE06's gap was always wider than the measured one, by 1.4 eV on average."}, "notes": ["HSE06's band edges were sought on its k-mesh, at points where the ground state's bands lie at or near their edges, and where its own levels pointed to a narrower gap. So a place that symmetry doesn't fix is usually taken from those bands, and is only rough.", "Excitations within a partly filled d shell can absorb light far below this gap.", "That is with the moments along c, and is only an estimate, since a magnet's band edges may be other states in the two methods.", "Coordinates of k are in the reciprocal axes of the conventional cell.", "The remaining notes are on the crystal's structure and ground state.", "r²SCAN can choose the wrong magnetic order, or give one to a crystal that really has none."], "structure": {"cell": {"a": 6.737, "b": 6.938, "c": 17.953, "beta": 93.55}, "sites": [["Tl", "8f", 0.0076, 0.2056, 0.4378], ["Cu", "8f", 0.2484, 0.0755, 0.7494], ["P", "8f", 0.0299, 0.3259, 0.8538], ["O", "8f", 0.0937, 0.1409, 0.6602], ["O", "8f", 0.0944, 0.4888, 0.1616], ["O", "8f", 0.1252, 0.3314, 0.9322], ["O", "8f", 0.1965, 0.3252, 0.7948]], "relaxed_in": "r²SCAN", "starting_structure": "a calculated one from the Materials Project"}, "values": {"band_gap_eV": 3.43, "gap_type": "indirect", "valence_top_at": "near k = (0.11, 0.27, −0.17)", "conduction_bottom_at": "zone-boundary point k = (0.5, 0.5, 0)", "least_direct_gap_eV": 3.48, "least_direct_gap_at": "near k = (0, 0.58, 0)", "band_gap_with_spin_orbit_eV": 3.42, "sizes_of_the_largest_moments_within_atomic_spheres_μB": {"Cu": 0.75}}, "ground_state": {"method": "r²SCAN", "program": "dft", "energy_above_hull_meV_per_atom": 0, "band_gap_eV": 1.66, "band_gap_with_spin_orbit_eV": 1.65, "magnetic_order": "antiferromagnetic"}, "notes_on_the_results": {"notes": ["The gap with spin–orbit coupling is HSE06's, less the 0.01 eV that the coupling takes from the gap in r²SCAN on this structure."]}, "run_times": {"this_property": ["HSE06 single point with band energies (28 atoms, 18 k-points, bands at 8 k-points, spin-polarised): 3.5 min on 16 vCPUs (AMD EPYC)."]}}